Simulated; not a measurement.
{"formula": "Nd3Sb5O12", "space_group": "I-43m", "property": "infrared spectrum", "method": {"name": "r²SCAN, from the harmonic vibrations at Γ and the Born charges", "program": "our DFT code", "known_error": "In our tests of r²SCAN on 200 measured infrared and Raman lines of 41 crystals, half of the frequencies were within 1.6% and nine in ten within 7%, soft ones worst, but no intensity was compared with a measurement; none of those tests used our PAW files with 4f in the core."}, "notes": ["By symmetry, the optical modes are 6A1 + 9E, seen in Raman spectra alone; 17T2, seen in both Raman and infrared spectra; and 3A2 + 13T1, seen in neither.", "Only a few kinds of bond are examined in naming a mode's motion, so it may also stretch others.", "The lines are at their harmonic, transverse frequencies. Stability away from Γ wasn't calculated. Intensities are areas, averaged over directions and for a mole of the formula as it's written. A relative one has the largest as 100, and is null where symmetry forbids the line. Only the main shares of the kinetic energy are given.", "The values leave out spin–orbit coupling.", "The remaining notes are on the crystal's structure and ground state.", "Nd is calculated as trivalent, with its 4f electrons held in the core, so their moment and levels are left out. Its PAW file is pslibrary's, regenerated with an added f projector that was set by agreement with VASP.", "The gap in r²SCAN is usually too narrow, but the 4f levels that are left out, above all Pr's and Tb's, can really lie inside a wide gap, and make the real one narrower still.", "The ground state's values with spin–orbit coupling are our DFT code's without it, plus the changes that VASP finds in r²SCAN, since our DFT code can't add it with our PAW files that hold 4f electrons in the core."], "structure": {"cell": {"a": 11.048}, "sites": [["Nd", "12d", 0.25, 0.5, 0], ["Sb", "8c", 0.2465, 0.2465, 0.2465], ["Sb", "12e", 0.2803, 0, 0], ["O", "24g", 0.0977, 0.0977, 0.391], ["O", "24g", 0.1383, 0.1383, 0.6658]], "relaxed_in": "r²SCAN", "starting_structure": "a calculated one from the Materials Project"}, "values": {"infrared_active_lines": 17, "strongest_line_cm-1": 428, "its_intensity_km_per_mol": 6353, "total_intensity_km_per_mol": 18122, "highest_polar_longitudinal_frequency_cm-1": 694, "lines": [{"frequency_cm-1": 56, "symmetry": "T1", "relative_intensity": null, "raman_active": false, "kinetic_energy": "Sb 62%, Nd 35%"}, {"frequency_cm-1": 72, "symmetry": "T2", "relative_intensity": 6, "raman_active": true, "kinetic_energy": "Sb 62%, Nd 30%", "motion": "bends Sb₁₀O₂₄ groups"}, {"frequency_cm-1": 82, "symmetry": "T1", "relative_intensity": null, "raman_active": false, "kinetic_energy": "Nd 67%, Sb 17%, O 16%"}, {"frequency_cm-1": 93, "symmetry": "T2", "relative_intensity": 0, "raman_active": true, "kinetic_energy": "Sb 54%, Nd 35%", "motion": "bends Sb₁₀O₂₄ groups"}, {"frequency_cm-1": 100, "symmetry": "A2", "relative_intensity": null, "raman_active": false, "kinetic_energy": "Nd 90%"}, {"frequency_cm-1": 101, "symmetry": "T1", "relative_intensity": null, "raman_active": false, "kinetic_energy": "Sb 49%, Nd 46%"}, {"frequency_cm-1": 110, "symmetry": "T2", "relative_intensity": 4, "raman_active": true, "kinetic_energy": "Sb 67%, O 17%, Nd 16%", "motion": "bends Sb₁₀O₂₄ groups"}, {"frequency_cm-1": 111, "symmetry": "E", "relative_intensity": null, "raman_active": true, "kinetic_energy": "Sb 56%, Nd 33%", "motion": "bends Sb₁₀O₂₄ groups"}, {"frequency_cm-1": 122, "symmetry": "E", "relative_intensity": null, "raman_active": true, "kinetic_energy": "Sb 72%, O 27%", "motion": "bends Sb₁₀O₂₄ groups"}, {"frequency_cm-1": 135, "symmetry": "T2", "relative_intensity": 21, "raman_active": true, "kinetic_energy": "O 38%, Sb 37%, Nd 25%"}, {"frequency_cm-1": 137, "symmetry": "T1", "relative_intensity": null, "raman_active": false, "kinetic_energy": "Sb 50%, O 26%, Nd 24%", "motion": "bends Sb₁₀O₂₄ groups"}, {"frequency_cm-1": 139, "symmetry": "A1", "relative_intensity": null, "raman_active": true, "kinetic_energy": "Sb 89%", "motion": "bends Sb₁₀O₂₄ groups"}, {"frequency_cm-1": 140, "symmetry": "T1", "relative_intensity": null, "raman_active": false, "kinetic_energy": "Sb 68%, O 30%", "motion": "bends Sb₁₀O₂₄ groups"}, {"frequency_cm-1": 150, "symmetry": "T2", "relative_intensity": 0, "raman_active": true, "kinetic_energy": "Sb 51%, Nd 34%, O 16%"}, {"frequency_cm-1": 163, "symmetry": "A1", "relative_intensity": null, "raman_active": true, "kinetic_energy": "Sb 90%", "motion": "bends Sb₁₀O₂₄ groups"}, {"frequency_cm-1": 170, "symmetry": "T2", "relative_intensity": 9, "raman_active": true, "kinetic_energy": "Sb 49%, Nd 39%"}, {"frequency_cm-1": 196, "symmetry": "T2", "relative_intensity": 0, "raman_active": true, "kinetic_energy": "Nd 41%, Sb 40%, O 20%"}, {"frequency_cm-1": 212, "symmetry": "T1", "relative_intensity": null, "raman_active": false, "kinetic_energy": "O 85%", "motion": "bends Sb₁₀O₂₄ groups"}, {"frequency_cm-1": 215, "symmetry": "E", "relative_intensity": null, "raman_active": true, "kinetic_energy": "Nd 56%, Sb 36%"}, {"frequency_cm-1": 233, "symmetry": "T1", "relative_intensity": null, "raman_active": false, "kinetic_energy": "O 72%, Sb 18%", "motion": "bends Sb₁₀O₂₄ groups"}, {"frequency_cm-1": 235, "symmetry": "A2", "relative_intensity": null, "raman_active": false, "kinetic_energy": "O 95%", "motion": "bends Sb₁₀O₂₄ groups"}, {"frequency_cm-1": 241, "symmetry": "T1", "relative_intensity": null, "raman_active": false, "kinetic_energy": "O 92%", "motion": "bends Sb₁₀O₂₄ groups"}, {"frequency_cm-1": 241, "symmetry": "T2", "relative_intensity": 26, "raman_active": true, "kinetic_energy": "O 54%, Nd 30%, Sb 16%", "motion": "bends Sb₁₀O₂₄ groups"}, {"frequency_cm-1": 253, "symmetry": "T2", "relative_intensity": 1, "raman_active": true, "kinetic_energy": "O 80%, Sb 17%", "motion": "bends Sb₁₀O₂₄ groups"}, {"frequency_cm-1": 257, "symmetry": "E", "relative_intensity": null, "raman_active": true, "kinetic_energy": "O 78%, Sb 16%", "motion": "bends Sb₁₀O₂₄ groups"}, {"frequency_cm-1": 283, "symmetry": "T2", "relative_intensity": 4, "raman_active": true, "kinetic_energy": "O 78%, Sb 15%"}, {"frequency_cm-1": 287, "symmetry": "E", "relative_intensity": null, "raman_active": true, "kinetic_energy": "O 100%", "motion": "bends Sb₁₀O₂₄ groups"}, {"frequency_cm-1": 302, "symmetry": "T1", "relative_intensity": null, "raman_active": false, "kinetic_energy": "O 91%", "motion": "bends Sb₁₀O₂₄ groups"}, {"frequency_cm-1": 306, "symmetry": "T2", "relative_intensity": 22, "raman_active": true, "kinetic_energy": "O 94%", "motion": "bends Sb₁₀O₂₄ groups"}, {"frequency_cm-1": 322, "symmetry": "A1", "relative_intensity": null, "raman_active": true, "kinetic_energy": "O 99%", "motion": "bends Sb₁₀O₂₄ groups"}, {"frequency_cm-1": 326, "symmetry": "E", "relative_intensity": null, "raman_active": true, "kinetic_energy": "O 91%"}, {"frequency_cm-1": 367, "symmetry": "A1", "relative_intensity": null, "raman_active": true, "kinetic_energy": "O 93%", "motion": "stretches Sb–O"}, {"frequency_cm-1": 367, "symmetry": "T2", "relative_intensity": 11, "raman_active": true, "kinetic_energy": "O 91%", "motion": "stretches Sb–O"}, {"frequency_cm-1": 423, "symmetry": "T1", "relative_intensity": null, "raman_active": false, "kinetic_energy": "O 95%", "motion": "stretches Nd–O"}, {"frequency_cm-1": 428, "symmetry": "T2", "relative_intensity": 100, "raman_active": true, "kinetic_energy": "O 93%", "motion": "bends Sb₁₀O₂₄ groups"}, {"frequency_cm-1": 462, "symmetry": "A2", "relative_intensity": null, "raman_active": false, "kinetic_energy": "O 95%", "motion": "bends Sb₁₀O₂₄ groups"}, {"frequency_cm-1": 464, "symmetry": "T1", "relative_intensity": null, "raman_active": false, "kinetic_energy": "O 98%", "motion": "bends Sb₁₀O₂₄ groups"}, {"frequency_cm-1": 506, "symmetry": "E", "relative_intensity": null, "raman_active": true, "kinetic_energy": "O 97%", "motion": "bends Sb₁₀O₂₄ groups"}, {"frequency_cm-1": 534, "symmetry": "T2", "relative_intensity": 27, "raman_active": true, "kinetic_energy": "O 92%", "motion": "stretches Sb–O"}, {"frequency_cm-1": 554, "symmetry": "T1", "relative_intensity": null, "raman_active": false, "kinetic_energy": "O 95%", "motion": "stretches Sb–O antisymmetrically"}, {"frequency_cm-1": 565, "symmetry": "E", "relative_intensity": null, "raman_active": true, "kinetic_energy": "O 95%", "motion": "stretches Nd–O"}, {"frequency_cm-1": 578, "symmetry": "T2", "relative_intensity": 43, "raman_active": true, "kinetic_energy": "O 92%", "motion": "stretches Sb–O antisymmetrically"}, {"frequency_cm-1": 607, "symmetry": "A1", "relative_intensity": null, "raman_active": true, "kinetic_energy": "O 95%", "motion": "stretches Sb–O"}, {"frequency_cm-1": 622, "symmetry": "T2", "relative_intensity": 0, "raman_active": true, "kinetic_energy": "O 93%", "motion": "stretches Sb–O"}, {"frequency_cm-1": 640, "symmetry": "T1", "relative_intensity": null, "raman_active": false, "kinetic_energy": "O 92%", "motion": "stretches Sb–O antisymmetrically"}, {"frequency_cm-1": 664, "symmetry": "E", "relative_intensity": null, "raman_active": true, "kinetic_energy": "O 94%", "motion": "stretches Sb–O"}, {"frequency_cm-1": 679, "symmetry": "T2", "relative_intensity": 8, "raman_active": true, "kinetic_energy": "O 94%", "motion": "stretches Sb–O"}, {"frequency_cm-1": 684, "symmetry": "A1", "relative_intensity": null, "raman_active": true, "kinetic_energy": "O 93%", "motion": "stretches Sb–O"}]}, "ground_state": {"method": "r²SCAN", "program": "our DFT code", "energy_above_hull_meV_per_atom": 0, "magnetic_order_without_4f_moments": "none"}, "notes_on_the_results": {"notes": ["The Born charges, as means over directions and each element's atoms, are 4.06 for Nd, 3.53 for Sb and −2.49 for O. A line's dipole needn't follow from the mean Born charges, since their principal values run from 2.26 to 4.67 for Sb and from −4.05 to −1.57 for O. A flat surface's strongest phonon polariton, at which the permittivity is −1, lies at 626 cm⁻¹, and most of its motion is that of lines of higher frequency than the one at 428 cm⁻¹."]}, "run_times": {"this_property": ["Our DFT code, r²SCAN DFPT Γ-point phonons, permittivity and Born charges with their ground state (40 atoms, 3×3×3 k-mesh, 4×4×4 k-mesh for the field's response in a reduced basis): 19 min on 16 vCPUs (AMD EPYC)."]}}